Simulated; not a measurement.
{"formula": "Hf2Cr3Co", "space_group": "C2/m", "property": "orbital make-up of the electronic states", "method": {"name": "r²SCAN, with Löwdin's projections of the states", "program": "our DFT code", "known_error": "In our tests on 61 crystals, our DFT code and VASP agreed within 0.05 eV on a centre and 1 point on a share nine times in ten, but another choice of orbitals often changes a share by 10 to 60% of itself, and typically moves a centre by 0.1 eV, or by 0.3 for an early metal's d and 0.7 for a metal's p."}, "notes": ["Our DFT code projects the states on free atoms' orbitals, made orthogonal by Löwdin's method, and our own script averages over energy, so counts and shares are approximate.", "A shell's centre is the mean energy of the middle 80% of its filled states, over all its element's atoms, and its marks are the means around their 10% and 90% points. Its count includes its share of the bonds, so a formally empty shell has one too.", "Energies are from the Fermi level, and states are counted down to −12 eV, or −17 for Hf 5d and Cr 3d. A shell may have gaps between its marks, so its centre is a mean and needn't be a level. Weight in a distant band can pull a mark far out, and the centre too.", "Densities of states are of both spins, and are converged to about 5%, except beside narrow peaks and in dips. Those at the Fermi level are averaged over about 0.1 eV, so beside a steep edge they take in its tail.", "The rest of the states lies in shells that aren't named, such as most elements' outer s, or in no orbital, as between the atoms. Most metals' empty p shells aren't projected on, so their neighbours' counts and shares take in part of that weight.", "These states are calculated without spin–orbit coupling, which would split Hf 5d.", "The remaining notes are on the crystal's structure and ground state.", "r²SCAN puts the magnetic metals Cr, Fe and Co too low in energy beside many of their compounds, so one that has been made can seem unstable, most of all where that element is among its competing phases.", "r²SCAN can give a metal moments that are too large, or that the real one lacks, and can choose the wrong order."], "values": {"filled_shells": {"Hf 5d": {"electrons_per_atom": 3.1, "centre_eV": -2.03, "lower_mark_eV": -4.1, "upper_mark_eV": -0.5}, "Cr 3d": {"electrons_per_atom": 5.1, "centre_eV": -1.98, "lower_mark_eV": -3.7, "upper_mark_eV": -0.6}, "Co 3d": {"electrons_per_atom": 7.8, "centre_eV": -2.17, "lower_mark_eV": -3.6, "upper_mark_eV": -0.9}}, "states_at_the_fermi_level_per_eV_per_atom": 0.69, "mean_states_per_eV_per_atom_in_ranges_from_the_fermi_level": {"−1.5 to 0 eV": 1.2, "−0.3 to 0 eV": 0.59, "0 to 0.3 eV": 0.86, "0 to 1.5 eV": 0.94}, "shares_at_the_fermi_level_percent": {"Cr 3d": 49, "Hf 5d": 25, "Co 3d": 14, "the rest": 12}, "states_at_the_fermi_level_per_eV_per_atom_of_its_element": {"Hf 5d": 0.52, "Cr 3d": 0.68, "Co 3d": 0.6}}, "structure": {"cell": {"a": 8.332, "b": 5.23, "c": 5.034, "beta": 123.98}, "sites": [["Hf", "4i", 0.3712, 0, 0.6234], ["Cr", "2a", 0, 0, 0], ["Cr", "4e", 0.25, 0.25, 0], ["Co", "2c", 0, 0, 0.5]], "relaxed_in": "r²SCAN", "starting_structure": "a calculated one from the Alexandria database"}, "ground_state": {"method": "r²SCAN", "program": "our DFT code", "energy_above_hull_meV_per_atom": 128, "magnetic_order": "ferrimagnetic"}, "notes_on_the_results": {"notes": ["Within 1.5 eV of the Fermi level the density of states, per eV and atom and averaged over about 0.1 eV, is highest (1.68) at −1.20 eV. Within 1.5 eV of the Fermi level it is lowest (0.58) at −0.20 eV.", "The remaining notes are on the crystal's structure and ground state.", "The crystal's relaxation began in space group R-3m with 6 atoms in the primitive cell, and didn't keep that symmetry."]}, "run_times": {"this_property": ["Our DFT code, r²SCAN single point with density of states (6 atoms, 9×9×9 k-mesh, 16×16×16 k-mesh for the density of states, spin-polarised): 94 s on 16 vCPUs (AMD EPYC)."]}}